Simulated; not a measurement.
{"formula": "Tl4FeF6", "space_group": "P4/mnc", "property": "magnetic ground state among collinear orders", "method": {"name": "r²SCAN+U (U = 2.5 eV on Fe)", "program": "dft", "known_error": "On oxides and halides with a U in our tests, it told rightly whether a magnet has a net moment or is an antiferromagnet in 158 of 184, missed measured ordered moments by 0.3 μB on average, and gave an order to 10 of 11 that really have none. Its competing phases and elements may have used any of our builds. Put on one zero, their energies agreed within 0.13 meV per atom in nine of ten, but about one magnetic run in fifty ended in another state."}, "notes": ["The moments are spins alone, and a site's is that within a sphere whose radius is about 0.4 of its atom's shortest bond.", "A label such as F1 counts that element's sites, in the structure's order.", "The values with spin–orbit coupling rest on a further run, with no atom moved and the spins started along c. All the others leave it out.", "In our tests on five chlorides and bromides, the gap in r²SCAN with a U was up to 1.5 eV too narrow. We have tested no fluoride, whose gap may be several eV too narrow.", "With spin–orbit coupling a gap in r²SCAN+U is usually too narrow, so it needn't be nearer the real one than the gap without."], "caution": "Some of these results are doubtful; see the notes after them.", "values": {"magnetic_order": "antiferromagnetic", "kind_of_order_is_decided_in_this_method": false, "net_moment_μB_per_formula_unit": 0.0, "site_moments_μB": {"Fe": [3.42, -3.42], "F1": [0.04, -0.04]}, "with_spin_orbit": {"sizes_of_spin_moments_μB": {"Fe": 3.42}}, "without_it_on_the_same_k_points": {"sizes_of_spin_moments_μB": {"Fe": 3.42}}, "list_of_orders": [{"order": "the ground state's order (spins opposed in all of the Fe–Fe pairs at 6.59 Å)", "energy_meV_per_magnetic_atom": -0.4}, {"order": "spins opposed in half of the Fe–Fe pairs at 6.59 Å", "energy_meV_per_magnetic_atom": -0.2}, {"order": "parallel spins", "energy_meV_per_magnetic_atom": 0}, {"order": "no moments", "energy_meV_per_magnetic_atom": 2035}]}, "structure": {"cell": {"a": 7.52, "c": 7.789}, "sites": [["Tl", "8g", 0.165, 0.665, 0.25], ["Fe", "2a", 0, 0, 0], ["F", "4e", 0, 0, 0.2556], ["F", "8h", 0.1211, 0.2583, 0]], "relaxed_in": "r²SCAN+U (U = 2.5 eV on Fe)", "starting_structure": "a calculated one from the Alexandria database"}, "ground_state": {"method": "r²SCAN+U", "program": "dft", "energy_above_hull_meV_per_atom": 57}, "notes_on_the_results": {"notes": ["By their coarse meshes of k-points, the list's energies can be several meV off.", "The lowest orders that were compared lie within 1 meV per magnetic atom of each other, so in this method the crystal would order only below about 10 K, if at all, unless other pairs of spins couple more strongly.", "The magnetic order is undecided, since the lowest states are too close to rank with confidence. One of them has a net moment of 4.0 μB per formula unit, and the values are for another. Spins are opposed in all of the Fe–Fe pairs at 6.59 Å and in none at 7.52 Å. The spins form alternating (001) layers, 3.9 Å apart. With its spins parallel, the net moment is 4.00 μB per formula unit, which counts the spin outside the spheres too.", "This is the lowest state found from four collinear starts. The list's distances and energies, per Fe, are from rougher runs with fewer k-points, on the structure relaxed from parallel spins. With the full k-points, and relaxed only where that promised a gain, this state lies 0.4 meV per Fe below parallel spins. Relaxing this order promised next to no gain, so its structure is the one to which the parallel start relaxed. The gap depends on the order: in r²SCAN+U and on the same k-points, another state, with a net moment of 4.0 μB per formula unit, has a gap that is 0.13 eV narrower.", "The electrons with a U may settle in several states, and this is the lowest that a search found in this cell."]}}